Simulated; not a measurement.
{"formula": "Ti5MoPt2", "space_group": "I4/mmm", "property": "relaxed structure and formation energy", "method": {"name": "r²SCAN", "program": "dft", "known_error": "On alloys and other crystals with few anions or none in our tests, it missed measured formation enthalpies by 0.05 eV per atom and volumes by 1.5% on average. Its competing phases and elements may have used any of our builds. Put on one zero, their energies agreed within 0.13 meV per atom in nine of ten, but about one magnetic run in fifty ended in another state."}, "notes": ["A learned potential took the relaxation's first steps, and DFT finished it. No distortion of lower symmetry was looked for, except any that an order of spins or orbitals brings, so the crystal may be unstable against one.", "The values with spin–orbit coupling rest on a further run, with no atom moved and the spins started along c. All the others leave it out.", "The hull is built from a list of measured and predicted phases of these elements, in the same method. Most of those were relaxed by a learned potential and then loosely by DFT, which in a few left the potential's cell as it was.", "In our tests the cohesive energies of 22 transition metals missed by 0.4 eV per atom on average, and a compound carries its elements' errors in proportion.", "The states at the Fermi level are averaged over about 0.1 eV.", "A label such as Ti1 counts that element's sites, in the structure's order.", "The formation energy is relative to ω-Ti (lower in r²SCAN than its usual form), bcc Mo and fcc Pt.", "Our list of phases has no other structure of this formula, so none was compared.", "r²SCAN can give a metal moments that are too large, or that the real one lacks, and can choose the wrong order."], "caution": "Some of these results are doubtful; see the notes after them.", "structure": {"cell": {"a": 4.515, "c": 12.471}, "sites": [["Ti", "2a", 0, 0, 0], ["Ti", "8g", 0, 0.5, 0.1244], ["Mo", "2b", 0, 0, 0.5], ["Pt", "4e", 0, 0, 0.2459]], "relaxed_in": "r²SCAN", "before_relaxation": {"source": "a calculated one from the Alexandria database", "space_group": "I4/mmm", "cell": {"a": 4.501, "c": 12.602}, "sites": [["Ti", "2a", 0, 0, 0], ["Ti", "8g", 0, 0.5, 0.1237], ["Mo", "2b", 0, 0, 0.5], ["Pt", "4e", 0, 0, 0.2481]]}}, "values": {"formation_energy_eV_per_atom": -0.599, "energy_above_hull_meV_per_atom": 98, "cohesive_energy_eV_per_atom": 5.65, "band_gap_eV": 0.0, "states_at_fermi_level_per_eV_per_atom": 0.6, "unenhanced_sommerfeld_coefficient_mJ_per_K2_per_mol_of_atoms": 1.41, "density_g_per_cm3": 9.48, "volume_Å3_per_atom": 15.89, "magnetic_order": "antiferromagnetic", "kind_of_order_is_decided_in_this_method": true, "net_moment_μB_per_formula_unit": 0.0, "formation_energy_with_spin_orbit_eV_per_atom": -0.594, "band_gap_with_spin_orbit_eV": 0.0, "states_at_fermi_level_with_spin_orbit_per_eV_per_atom": 0.62, "dimensions_of_bonding": 3, "is_polar": false, "nearest_neighbours_Å": {"Ti–Pt": 2.72, "Ti–Mo": 2.74, "Ti–Ti": 2.74}, "neighbours": {"Ti1": "8 Ti at 2.74 Å, 2 Pt at 3.07 Å and 4 Mo at 3.19 Å", "Ti2": "4 Pt (2 at 2.72 and 2 at 2.78 Å), 8 Ti (2 at 2.74 and 6 at 3.10 to 3.19 Å) and 2 Mo at 2.74 Å", "Mo": "12 Ti (8 at 2.74 and 4 at 3.19 Å) and 2 Pt at 3.17 Å", "Pt": "9 Ti (4 at 2.72, 4 at 2.78 and 1 at 3.07 Å), 1 Mo at 3.17 Å and 4 Pt at 3.19 Å"}, "lowest_mixture_of_other_formulas": [{"formula": "Ti3Pt", "space_group": "Pm-3n", "share_of_atoms": 0.5, "formation_energy_eV_per_atom": -0.694, "structure_is_from": "the Materials Project"}, {"formula": "Ti2MoPt", "space_group": "Fm-3m", "share_of_atoms": 0.5, "formation_energy_eV_per_atom": -0.699, "structure_is_from": "the Materials Project"}], "energy_above_that_mixture_meV_per_atom": 98}, "notes_on_the_results": {"notes": ["In its magnetic order, a distortion strains the crystal by up to 0.3%, which is averaged out in the structure that is given."]}, "run_times": {"relaxation_and_ground_state": ["The learned potential PET-MAD, first guess at the structure, which DFT may not use (8 atoms): 10 s on 4 vCPUs (Intel Xeon).", "r²SCAN single point, 7 runs: from 11 s (8 atoms, 243 k-points, light settings) to 41 s (8 atoms, 800 k-points, spin-polarised) on 4 vCPUs (Intel Xeon), summing to 2.4 min.", "r²SCAN single point, 4 runs (16 atoms, spin-polarised): from 11 s (144 k-points, light settings) to 34 s (400 k-points) on 16 vCPUs (AMD EPYC), summing to 73 s.", "r²SCAN relaxation, 3 runs (spin-polarised): from 18 s (8 atoms, 288 k-points, 6 steps) to 21 s (16 atoms, 144 k-points, 5 steps) on 16 vCPUs, summing to 58 s.", "r²SCAN single point with band energies (16 atoms, 400 k-points, bands at 282 k-points, spin-polarised): 56 s on 16 vCPUs (AMD EPYC).", "r²SCAN single point with density of states (16 atoms, 100 k-points, 800-point k-mesh for the density of states, spin-polarised): 34 s on 16 vCPUs (AMD EPYC).", "r²SCAN+SOC single point with density of states (16 atoms, 100 k-points, 800-point k-mesh for the density of states): 79 s on 16 vCPUs (AMD EPYC).", "Together these used 90 vCPU-minutes."]}}